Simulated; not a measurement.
{"material": "amorphous Dy₀.₈Al₀.₂O₁.₅ on monolayer MoS₂", "family": "amorphous insulators on monolayer channels", "design": {"channel": "MoS2", "host": "Dy", "guest": "Al", "share": 0.2, "nitrogen": 0}, "what": "one periodic stack of amorphous Dy₀.₈Al₀.₂O₁.₅ and monolayer MoS₂, with two interfaces", "formula": "Al9Dy35Mo12H8O70S24", "method": "A stack is periodic, with one perfect trigonal prismatic sheet of 12 formula units between the two faces of a film of the insulator. The film was melted and quenched alone by the learned potential PET-MAD, with every mass set to 25 u, and four hydrogens on each face, which extra anions balance (two H₂O in an oxide). Restraints kept it within 21 Å, the anions apart, and each hydrogen on an anion near its face. That potential, with D3's dispersion, laid the sheet on the film and set the stack's height. Then r²SCAN+rVV10 relaxed its atoms for up to about eight steps at Γ, and r²SCAN at one other k-point lined up the sheet and the film's middle by the potentials at their atoms. The insulator's edges are medians over 6 cells of the glass alone, which PET-MAD quenched and r²SCAN relaxed. They are from PBE0 with 1/ε∞ of exact exchange, in one snapshot of PET-MAD's zero-point and 300 K vibrations. The sheet is cut from the 2H crystal, as r²SCAN+rVV10 relaxes that. Its edges are the free sheet's in HSE06, each moved as spin–orbit coupling moves r²SCAN's. The code is our DFT code, but for the crystal, the spin–orbit shifts and the glass's ε∞, which are VASP's.", "check_against_measurements": {"summary": "This method failed its check, against 20 barriers for holes by photoemission on MoS₂ and WS₂ of one or more layers. A change of insulator was 1.31 eV off (root mean square), where 0.5 was allowed and predicting no change gives 1.28. The values were 1.0 eV off, and the worst, one each of TiO₂ and ZnO, 2.5 eV. Three changes of channel on silica were 0.95 eV off, against 0.57. Six conduction edges by internal photoemission were from 0.4 eV too low to 1.4 eV too high. These figures are from before hydrogen was tethered to the anions in the melt. The channel's gap, which the barrier for electrons subtracts, is unchecked, as are the density, the permittivity and the bonds.", "properties": {}}, "known_limit": "Where our DFT code holds a lanthanide's 4f shell in the core, it uses pslibrary's PAW files with an added f projector. That projector was set by agreement with VASP, so a repeat in VASP isn't wholly independent.", "caveats": ["The barriers rest on the dipoles of the film's faces, which the potential and the assumed amount of hydrogen set, and the standard errors leave that out. The potential feels no long-range field, and nothing keeps a film unpolarised. So a stack's barriers are for the film's middle, between faces whose own can differ by 2 eV. An insulator that is grown on a sheet may meet it quite differently, and its screening of the sheet's gap isn't included.", "A stack has a gap if r²SCAN gives it over 0.3 eV at its one k-point. The others are averaged in, and the mean is unsound if they are the majority.", "The learned potential treated Dy as Y. DFT has Dy with its 4f shell in the core, so the edges leave out any 4f levels.", "By our own rule, a cell is partly crystallised if its cations' strongest Bragg peak is over half a perfect crystal's. Glassy ones have 0.15 to 0.4 of it, and some lie between.", "The hybrid's gaps of these glasses can miss those of real films by about 2 eV either way. Silica's is 9.9 eV against a measured 8.9 (Afanas'ev and Stesmans, 2000).", "The quick quench leaves defects in some films, such as molecules of water, or silicon with under four anions."], "this_stack": {"electron_barrier_ev": 3.114, "hole_barrier_ev": 0.53, "r2scan_gap_at_one_k_point_ev": 1.229}, "mean_of_all_stacks": {"electron_barrier_ev": 3.401, "hole_barrier_ev": 0.244, "percent_with_a_gap": 100.0}, "partly_crystallised": false, "strongest_bragg_peak_of_the_cations": 0.462, "closest_pair_across_without_hydrogen": {"atoms": "S–O", "angstrom": 3.04}, "hydrogens_on_no_anion": 0, "oxygens_with_two_or_more_hydrogens": 0, "quench_ps": 14.1, "structure_from_learned_potential": {"lattice_angstrom": [[11.0, 0.0, 0.0], [-5.5, 9.526, 0.0], [0.0, 0.0, 25.235]], "sites_fractional": [["Mo", 0.1512, 0.6559, 0.0532], ["S", 0.8134, 0.3186, 0.9951], ["S", 0.8165, 0.3218, 0.1157], ["Mo", 0.3176, 0.9905, 0.0534], ["S", 0.9837, 0.6556, 0.9918], ["S", 0.9846, 0.6556, 0.1144], ["Mo", 0.1513, 0.1564, 0.0529], ["S", 0.8183, 0.8236, 0.9914], ["S", 0.8177, 0.8239, 0.1146], ["Mo", 0.3176, 0.4896, 0.0535], ["S", 0.9837, 0.157, 0.9917], ["S", 0.9841, 0.1552, 0.1149], ["Mo", 0.484, 0.8226, 0.0535], ["S", 0.1506, 0.4884, 0.9919], ["S", 0.1516, 0.4901, 0.1156], ["Mo", 0.4839, 0.3222, 0.0538], ["S", 0.1517, 0.9896, 0.9913], ["S", 0.1516, 0.9912, 0.1147], ["Mo", 0.6505, 0.6572, 0.0532], ["S", 0.319, 0.3238, 0.9917], ["S", 0.317, 0.323, 0.1149], ["Mo", 0.817, 0.9896, 0.053], ["S", 0.4829, 0.6559, 0.9918], ["S", 0.484, 0.6564, 0.115], ["Mo", 0.647, 0.1526, 0.0545], ["S", 0.318, 0.8242, 0.9923], ["S", 0.3171, 0.8235, 0.1149], ["Mo", 0.817, 0.4895, 0.054], ["S", 0.484, 0.1563, 0.9919], ["S", 0.4824, 0.1556, 0.1157], ["Mo", 0.9851, 0.8236, 0.0531], ["S", 0.6516, 0.4903, 0.9926], ["S", 0.6507, 0.4908, 0.1152], ["Mo", 0.9848, 0.3223, 0.0542], ["S", 0.6496, 0.9888, 0.9918], ["S", 0.6506, 0.9881, 0.1153], ["Dy", 0.9075, 0.0469, 0.6925], ["O", 0.6386, 0.719, 0.88], ["O", 0.7088, 0.3753, 0.6554], ["O", 0.8651, 0.0355, 0.5533], ["O", 0.6951, 0.1753, 0.5536], ["Dy", 0.8778, 0.8085, 0.3789], ["Al", 0.2416, 0.8416, 0.5763], ["Dy", 0.6451, 0.9453, 0.5791], ["O", 0.2707, 0.4344, 0.5788], ["O", 0.0012, 0.2922, 0.4899], ["Dy", 0.5903, 0.7468, 0.7206], ["O", 0.207, 0.5105, 0.707], ["Dy", 0.6244, 0.711, 0.4748], ["O", 0.8309, 0.6634, 0.6353], ["O", 0.4795, 0.7107, 0.4056], ["Al", 0.3918, 0.8249, 0.4778], ["O", 0.2578, 0.6905, 0.8738], ["Dy", 0.4873, 0.1705, 0.8164], ["O", 0.4242, 0.3346, 0.785], ["O", 0.4801, 0.6752, 0.7955], ["Dy", 0.9228, 0.2859, 0.5676], ["O", 0.3366, 0.0159, 0.3067], ["Dy", 0.1782, 0.2091, 0.8068], ["O", 0.7212, 0.6109, 0.4222], ["O", 0.3745, 0.9367, 0.5275], ["Dy", 0.8346, 0.8615, 0.8412], ["O", 0.135, 0.0887, 0.526], ["O", 0.4939, 0.137, 0.7281], ["O", 0.9539, 0.747, 0.8318], ["Dy", 0.4871, 0.5119, 0.8425], ["O", 0.939, 0.3679, 0.3286], ["O", 0.0218, 0.7892, 0.4303], ["O", 0.0221, 0.9392, 0.6647], ["O", 0.4223, 0.4684, 0.4597], ["Dy", 0.9534, 0.8909, 0.5817], ["Dy", 0.8709, 0.1564, 0.3117], ["Al", 0.1205, 0.7083, 0.4088], ["O", 0.4195, 0.9626, 0.8429], ["Dy", 0.3336, 0.307, 0.5257], ["O", 0.1896, 0.4596, 0.3947], ["O", 0.7333, 0.556, 0.7591], ["O", 0.7457, 0.0952, 0.7331], ["O", 0.7266, 0.2704, 0.8069], ["O", 0.5995, 0.3875, 0.8706], ["Dy", 0.1867, 0.8131, 0.2779], ["O", 0.6405, 0.0844, 0.3107], ["O", 0.4638, 0.8508, 0.7165], ["O", 0.4163, 0.1969, 0.4743], ["O", 0.2456, 0.0532, 0.7995], ["O", 0.5197, 0.7026, 0.5613], ["O", 0.7253, 0.8641, 0.6447], ["O", 0.7909, 0.8886, 0.4341], ["Dy", 0.5846, 0.1434, 0.4798], ["O", 0.5899, 0.0495, 0.6396], ["Al", 0.8635, 0.522, 0.6291], ["Dy", 0.6302, 0.9397, 0.3872], ["O", 0.9835, 0.2615, 0.7968], ["O", 0.5297, 0.0668, 0.4008], ["O", 0.5382, 0.3907, 0.5624], ["O", 0.995, 0.5762, 0.6776], ["Dy", 0.221, 0.1402, 0.335], ["Dy", 0.9639, 0.0889, 0.4682], ["O", 0.7279, 0.0002, 0.8382], ["O", 0.1206, 0.6683, 0.3425], ["O", 0.9924, 0.2641, 0.6507], ["Dy", 0.9402, 0.3645, 0.4182], ["O", 0.0456, 0.9171, 0.314], ["Dy", 0.5147, 0.8308, 0.8557], ["Dy", 0.8289, 0.5065, 0.8281], ["Dy", 0.8851, 0.5985, 0.4952], ["O", 0.2628, 0.6967, 0.5957], ["Dy", 0.6225, 0.5974, 0.6013], ["Al", 0.5715, 0.0349, 0.7075], ["O", 0.8502, 0.1347, 0.3966], ["O", 0.1146, 0.2514, 0.3008], ["O", 0.5784, 0.9189, 0.4811], ["O", 0.0277, 0.5443, 0.7907], ["Dy", 0.207, 0.979, 0.471], ["Dy", 0.1102, 0.4634, 0.85], ["O", 0.1548, 0.8235, 0.7365], ["O", 0.029, 0.0546, 0.8688], ["O", 0.1217, 0.0746, 0.4114], ["O", 0.2646, 0.3967, 0.8582], ["Dy", 0.2504, 0.3652, 0.6647], ["Dy", 0.5604, 0.3868, 0.4189], ["Dy", 0.2435, 0.7239, 0.6852], ["O", 0.0349, 0.5685, 0.4519], ["Dy", 0.5433, 0.2082, 0.6104], ["Dy", 0.9244, 0.7362, 0.7187], ["O", 0.3184, 0.642, 0.4919], ["Dy", 0.2449, 0.0479, 0.702], ["Dy", 0.1836, 0.8361, 0.8212], ["Dy", 0.1544, 0.4774, 0.3129], ["O", 0.9359, 0.4534, 0.8934], ["O", 0.7609, 0.8958, 0.3222], ["O", 0.2472, 0.6524, 0.2497], ["O", 0.2839, 0.8372, 0.4311], ["O", 0.0863, 0.8099, 0.5427], ["O", 0.9015, 0.4815, 0.5668], ["O", 0.1392, 0.1823, 0.7213], ["Al", 0.332, 0.6089, 0.56], ["Dy", 0.9841, 0.3965, 0.7212], ["Al", 0.7936, 0.1545, 0.8007], ["O", 0.5018, 0.541, 0.6783], ["O", 0.2782, 0.9288, 0.6366], ["O", 0.7787, 0.7133, 0.5333], ["Al", 0.5047, 0.1153, 0.3363], ["O", 0.3787, 0.2468, 0.6546], ["Dy", 0.5594, 0.3877, 0.7151], ["O", 0.4739, 0.2635, 0.3487], ["O", 0.7364, 0.3609, 0.4512], ["O", 0.8213, 0.8617, 0.7524], ["Al", 0.3358, 0.5568, 0.4326], ["O", 0.0327, 0.8076, 0.225], ["H", 0.7092, 0.8478, 0.2909], ["H", 0.0122, 0.8933, 0.277], ["H", 0.9891, 0.788, 0.191], ["H", 0.2769, 0.6469, 0.2144], ["H", 0.8822, 0.3897, 0.9215], ["H", 0.2453, 0.7075, 0.9105], ["H", 0.61, 0.3823, 0.9083], ["H", 0.017, 0.0991, 0.8997]]}, "structure_after_r2scan": {"lattice_angstrom": [[11.0, 0.0, 0.0], [-5.5, 9.526, 0.0], [0.0, 0.0, 25.235]], "sites_fractional": [["Mo", 0.1053, 0.6301, 0.0533], ["S", 0.7695, 0.2951, 0.9925], ["S", 0.7718, 0.2967, 0.1154], ["Mo", 0.2716, 0.9642, 0.0536], ["S", 0.9386, 0.6313, 0.9916], ["S", 0.9385, 0.6297, 0.1149], ["Mo", 0.1057, 0.1305, 0.0532], ["S", 0.773, 0.7976, 0.9912], ["S", 0.7728, 0.7984, 0.1156], ["Mo", 0.273, 0.4637, 0.0539], ["S", 0.9391, 0.1311, 0.9913], ["S", 0.9388, 0.1305, 0.1151], ["Mo", 0.4387, 0.7968, 0.0531], ["S", 0.1078, 0.4639, 0.9917], ["S", 0.1055, 0.4637, 0.1155], ["Mo", 0.4383, 0.2968, 0.054], ["S", 0.1054, 0.9638, 0.9913], ["S", 0.1057, 0.9648, 0.1156], ["Mo", 0.6062, 0.6322, 0.0536], ["S", 0.273, 0.2972, 0.9916], ["S", 0.2716, 0.2964, 0.1158], ["Mo", 0.7721, 0.9637, 0.0531], ["S", 0.4391, 0.6299, 0.9912], ["S", 0.4392, 0.6313, 0.1155], ["Mo", 0.604, 0.129, 0.0538], ["S", 0.2715, 0.7976, 0.9917], ["S", 0.272, 0.7969, 0.1152], ["Mo", 0.7721, 0.464, 0.0535], ["S", 0.4383, 0.1308, 0.9916], ["S", 0.4381, 0.1298, 0.1159], ["Mo", 0.9392, 0.7979, 0.0538], ["S", 0.6048, 0.4648, 0.9926], ["S", 0.6058, 0.4648, 0.1156], ["Mo", 0.9391, 0.2975, 0.0534], ["S", 0.605, 0.9633, 0.991], ["S", 0.605, 0.9626, 0.1153], ["Dy", 0.9247, 0.0616, 0.6906], ["O", 0.6328, 0.7389, 0.8756], ["O", 0.7202, 0.3786, 0.6563], ["O", 0.8779, 0.0433, 0.553], ["O", 0.7012, 0.1776, 0.5582], ["Dy", 0.9026, 0.8276, 0.3816], ["Al", 0.2571, 0.8541, 0.5781], ["Dy", 0.6588, 0.952, 0.5783], ["O", 0.2983, 0.4475, 0.5795], ["O", 0.0053, 0.2978, 0.4904], ["Dy", 0.6153, 0.7533, 0.7143], ["O", 0.2228, 0.5259, 0.7074], ["Dy", 0.6393, 0.7195, 0.4749], ["O", 0.8334, 0.6652, 0.6362], ["O", 0.4922, 0.72, 0.4072], ["Al", 0.4073, 0.8367, 0.4789], ["O", 0.2773, 0.7024, 0.8644], ["Dy", 0.4981, 0.1838, 0.8164], ["O", 0.4337, 0.3424, 0.7853], ["O", 0.4965, 0.6605, 0.7847], ["Dy", 0.9294, 0.2937, 0.5678], ["O", 0.3518, 0.0173, 0.3101], ["Dy", 0.1887, 0.2215, 0.8063], ["O", 0.7361, 0.6221, 0.4225], ["O", 0.3869, 0.9494, 0.5283], ["Dy", 0.8377, 0.8706, 0.8384], ["O", 0.1456, 0.0972, 0.524], ["O", 0.5091, 0.1483, 0.7281], ["O", 0.9614, 0.7587, 0.8353], ["Dy", 0.4931, 0.5212, 0.843], ["O", 0.9583, 0.3732, 0.3281], ["O", 0.0336, 0.7863, 0.4325], ["O", 0.0364, 0.9468, 0.6647], ["O", 0.4388, 0.4787, 0.4618], ["Dy", 0.9557, 0.8922, 0.5824], ["Dy", 0.8856, 0.1599, 0.3119], ["Al", 0.1364, 0.7102, 0.4112], ["O", 0.4242, 0.9762, 0.8444], ["Dy", 0.3421, 0.3083, 0.5244], ["O", 0.2037, 0.4611, 0.3982], ["O", 0.7487, 0.5703, 0.7577], ["O", 0.7739, 0.1279, 0.7298], ["O", 0.7366, 0.2829, 0.8076], ["O", 0.6125, 0.403, 0.8703], ["Dy", 0.2093, 0.812, 0.2818], ["O", 0.6558, 0.0916, 0.3127], ["O", 0.493, 0.8704, 0.7342], ["O", 0.4187, 0.2024, 0.4689], ["O", 0.2528, 0.0638, 0.7985], ["O", 0.5388, 0.7096, 0.5625], ["O", 0.7508, 0.8832, 0.6434], ["O", 0.8042, 0.8986, 0.4365], ["Dy", 0.5918, 0.1574, 0.4834], ["O", 0.5878, 0.0321, 0.6431], ["Al", 0.8733, 0.528, 0.6294], ["Dy", 0.6469, 0.9513, 0.3897], ["O", 0.9993, 0.2803, 0.7973], ["O", 0.5513, 0.083, 0.4037], ["O", 0.5439, 0.3711, 0.561], ["O", 0.0122, 0.5912, 0.676], ["Dy", 0.2325, 0.1366, 0.3355], ["Dy", 0.9752, 0.0968, 0.4694], ["O", 0.7385, 0.0134, 0.8315], ["O", 0.1383, 0.6675, 0.3452], ["O", 0.0133, 0.281, 0.6494], ["Dy", 0.9496, 0.3699, 0.4178], ["O", 0.0614, 0.9123, 0.3108], ["Dy", 0.519, 0.8422, 0.8306], ["Dy", 0.8387, 0.5211, 0.827], ["Dy", 0.8934, 0.6001, 0.4931], ["O", 0.2871, 0.7132, 0.5984], ["Dy", 0.6257, 0.5813, 0.5963], ["Al", 0.5918, 0.0481, 0.7111], ["O", 0.8678, 0.1422, 0.3964], ["O", 0.1304, 0.2513, 0.3029], ["O", 0.5928, 0.9308, 0.483], ["O", 0.0352, 0.5571, 0.7898], ["Dy", 0.2133, 0.9798, 0.4719], ["Dy", 0.1171, 0.4751, 0.8493], ["O", 0.1695, 0.834, 0.7369], ["O", 0.0298, 0.066, 0.8668], ["O", 0.1136, 0.0561, 0.4085], ["O", 0.2714, 0.4076, 0.8589], ["Dy", 0.2663, 0.3781, 0.6647], ["Dy", 0.5722, 0.3966, 0.418], ["Dy", 0.2641, 0.7401, 0.6875], ["O", 0.0516, 0.5711, 0.4544], ["Dy", 0.5451, 0.1985, 0.6158], ["Dy", 0.9399, 0.7466, 0.7161], ["O", 0.3346, 0.6538, 0.494], ["Dy", 0.2553, 0.0601, 0.7031], ["Dy", 0.1902, 0.849, 0.8214], ["Dy", 0.1749, 0.4764, 0.3159], ["O", 0.9398, 0.456, 0.895], ["O", 0.7798, 0.9064, 0.3248], ["O", 0.2797, 0.6578, 0.2557], ["O", 0.2987, 0.8456, 0.4319], ["O", 0.1007, 0.822, 0.5457], ["O", 0.9094, 0.4882, 0.5669], ["O", 0.1507, 0.194, 0.721], ["Al", 0.3518, 0.6211, 0.5617], ["Dy", 0.9988, 0.4093, 0.7191], ["Al", 0.8104, 0.1742, 0.7988], ["O", 0.5176, 0.5476, 0.6745], ["O", 0.2994, 0.9467, 0.6377], ["O", 0.7879, 0.7117, 0.5338], ["Al", 0.5208, 0.1231, 0.3385], ["O", 0.3913, 0.2577, 0.6571], ["Dy", 0.5727, 0.3989, 0.7153], ["O", 0.485, 0.2692, 0.3482], ["O", 0.7478, 0.3724, 0.4527], ["O", 0.8347, 0.8723, 0.7503], ["Al", 0.3506, 0.5665, 0.4348], ["O", 0.0712, 0.7994, 0.2189], ["H", 0.727, 0.8553, 0.2942], ["H", 0.0316, 0.8893, 0.2738], ["H", 0.9863, 0.7297, 0.2024], ["H", 0.3246, 0.6604, 0.2227], ["H", 0.8712, 0.3749, 0.9143], ["H", 0.2929, 0.7403, 0.8999], ["H", 0.6257, 0.3981, 0.9078], ["H", 0.0036, 0.1177, 0.8906]]}, "definitions": "The barrier for holes is the channel's valence edge less the insulator's, and that for electrons is the insulator's conduction edge less the channel's. By our own rule, the glass's valence edge passes over one filled level for every 20 anions, which in oxides usually puts it 0.2 to 0.7 eV under the highest, and with nitrogen can put it further. Its conduction edge passes over up to as many empty levels that are spread over fewer than ten atoms.", "run_times": ["r²SCAN and HSE06 on the channel in our DFT code, 2 runs (3 to 12 atoms): 8 to 30 s each on 16 vCPUs (AMD EPYC, Intel Xeon).", "melt, quench and vibrations of the glass with PET-MAD, 6 runs (100 atoms): 2,158 to 2,478 s each on 4 vCPUs (AMD EPYC).", "r²SCAN relaxation of the glass in our DFT code, 6 runs (100 atoms): 211 to 619 s each on 16 vCPUs (AMD EPYC).", "levels of the glass in our DFT code, once with HSE06 and twice with dielectric-dependent PBE0, 6 runs (100 atoms): 226 to 355 s each on 16 vCPUs (AMD EPYC, Intel Xeon).", "melt and quench of the film with PET-MAD, 16 runs (122 atoms): 1,691 to 2,180 s each on 4 vCPUs (AMD EPYC).", "relaxation of the sheet on the film with PET-MAD and D3, 16 runs (158 atoms): 403 to 738 s each on 4 vCPUs (AMD EPYC).", "r²SCAN+rVV10 relaxation of the stack in our DFT code, 15 runs (158 atoms): 76 to 154 s each on 16 vCPUs (AMD EPYC, Intel Xeon).", "r²SCAN+rVV10 relaxation of the stack in our DFT code, with no result as it stopped with an error, 2 runs: 87 to 173 s each on 16 vCPUs (AMD EPYC)."]}